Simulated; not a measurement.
{"formula": "Cu10Sb3", "space_group": "P6_3/m", "property": "orbital make-up of the electronic states", "method": {"name": "r²SCAN, with Löwdin's projections of the states", "program": "our DFT code", "known_error": "In our tests on 61 crystals, our DFT code and VASP agreed within 0.05 eV on a centre and 1 point on a share nine times in ten, but another choice of orbitals often changes a share by 10 to 60% of itself, and typically moves a centre by 0.1 eV, or by 0.3 for an early metal's d and 0.7 for a metal's p."}, "notes": ["Our DFT code projects the states on free atoms' orbitals, made orthogonal by Löwdin's method, and our own script averages over energy, so counts and shares are approximate.", "A shell's centre is the mean energy of the middle 80% of its filled states, over all its element's atoms, and its marks are the means around their 10% and 90% points. Its count includes its share of the bonds, so a formally empty shell has one too.", "Energies are from the Fermi level, and states are counted down to −12 eV, or −17 for Sb 5s and Sb 5p. A shell may have gaps between its marks, so its centre is a mean and needn't be a level. Weight in a distant band can pull a mark far out, and the centre too.", "Densities of states are of both spins, and are converged to about 5%, except beside narrow peaks and in dips. Those at the Fermi level are averaged over about 0.1 eV, so beside a steep edge they take in its tail.", "The rest of the states lies in shells that aren't named, such as most elements' outer s, or in no orbital, as between the atoms. Most metals' empty p shells aren't projected on, so their neighbours' counts and shares take in part of that weight.", "These states are calculated without spin–orbit coupling, which would split Sb 5p."], "values": {"filled_shells": {"Cu 3d": {"electrons_per_atom": 9.8, "centre_eV": -3.41, "lower_mark_eV": -4.8, "upper_mark_eV": -2.3}, "Sb 5s": {"electrons_per_atom": 1.7, "centre_eV": -10.27, "lower_mark_eV": -12.2, "upper_mark_eV": -3.0}, "Sb 5p": {"electrons_per_atom": 4.0, "centre_eV": -4.48, "lower_mark_eV": -7.3, "upper_mark_eV": -0.9}}, "states_at_the_fermi_level_per_eV_per_atom": 0.21, "mean_states_per_eV_per_atom_in_ranges_from_the_fermi_level": {"−1.5 to 0 eV": 0.33, "−0.3 to 0 eV": 0.22, "0 to 0.3 eV": 0.21, "0 to 1.5 eV": 0.24}, "shares_at_the_fermi_level_percent": {"Sb 5p": 40, "Cu 3d": 26, "Sb 5s": 5, "the rest": 29}, "states_at_the_fermi_level_per_eV_per_atom_of_its_element": {"Cu 3d": 0.069, "Sb 5s": 0.044, "Sb 5p": 0.36}}, "structure": {"cell": {"a": 10.01, "c": 4.256}, "sites": [["Cu", "2c", "1/3", "2/3", 0.25], ["Cu", "6h", 0.0233, 0.4414, 0.25], ["Cu", "6h", 0.1652, 0.0492, 0.25], ["Cu", "6h", 0.5046, 0.2954, 0.25], ["Sb", "6h", 0.1067, 0.7432, 0.25]], "relaxed_in": "r²SCAN", "starting_structure": "a calculated one from the Materials Project"}, "ground_state": {"method": "r²SCAN", "program": "our DFT code", "energy_above_hull_meV_per_atom": 86, "magnetic_order": "none"}, "notes_on_the_results": {"notes": ["Within 1.5 eV of the Fermi level the density of states, per eV and atom and averaged over about 0.1 eV, is highest (0.47) at the lower end of that range. Within 1.5 eV of the Fermi level it is lowest (0.20) at +0.50 eV."]}, "run_times": {"this_property": ["Our DFT code, r²SCAN single point with density of states (26 atoms, 128 k-points, 1,024-point k-mesh for the density of states): 80 s on 16 vCPUs (AMD EPYC)."]}}